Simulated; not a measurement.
{"formula": "BaSn2O2(OH)2", "space_group": "P2_1/m", "property": "spin–orbit splittings at the band edges", "method": {"name": "r²SCAN with spin–orbit coupling", "program": "dft", "known_error": "In our tests on 11 semiconductors with no atom heavier than tellurium, r²SCAN's split-off energies were typically 5% under the measured ones (in Carrier and Wei, arXiv:cond-mat/0403409), while its gaps are usually too narrow, and its spin splittings have had only one test against measurement (Sakano et al., arXiv:1205.3005)."}, "notes": ["The bands, and so the gap, were made self-consistent with spin–orbit coupling, with no atom moved.", "The crystal has an inversion, which with time reversal keeps every level twofold, so no band's spins are split.", "Coordinates of k are in the reciprocal axes of the conventional cell.", "The remaining notes are on the crystal's structure and ground state.", "The gap in r²SCAN+rVV10 is typically 20 to 30% too narrow, by our tests."], "values": {"r²SCAN_gap_without_the_coupling_eV": 2.24, "r²SCAN_gap_with_the_coupling_eV": 2.23, "valence_top_at": "near k = (0.04, 0, −0.12)", "conduction_bottom_at": "near k = (0, 0.38, 0.5)", "valence_spin_splitting_meV": 0, "valence_spin_splitting_coefficient_α_eV_Å": 0, "conduction_spin_splitting_meV": 0, "conduction_spin_splitting_coefficient_α_eV_Å": 0}, "structure": {"cell": {"a": 7.181, "b": 5.731, "c": 7.514, "beta": 108.46}, "sites": [["Ba", "2e", 0.191, 0.25, 0.4351], ["Sn", "2e", 0.0873, 0.25, 0.8927], ["Sn", "2e", 0.6475, 0.25, 0.1425], ["O", "2e", 0.5289, 0.25, 0.3593], ["O", "2e", 0.7942, 0.25, 0.7081], ["O", "4f", 0.1466, 0.5013, 0.7247], ["H", "2e", 0.6348, 0.25, 0.4805], ["H", "2e", 0.7042, 0.25, 0.7808]], "relaxed_in": "r²SCAN+rVV10", "starting_structure": "a measured one from the Crystallography Open Database"}, "ground_state": {"method": "r²SCAN+rVV10", "program": "dft", "energy_above_hull_meV_per_atom": 30, "magnetic_order": "none"}, "notes_on_the_results": {"notes": ["Without the coupling, neither edge is a threefold level that lies clear of the other bands, so no split-off energy is given.", "The remaining notes are on the crystal's structure and ground state.", "The crystal's relaxation began in space group P2_1 with 18 atoms in the primitive cell, and ended within 0.03 Å of the higher symmetry of space group P2_1/m."]}, "run_times": {"this_property": ["r²SCAN single point (18 atoms, 36 k-points): 29 s on 4 vCPUs (AMD EPYC).", "r²SCAN single point (18 atoms, 150 k-points): 12 s on 16 vCPUs (AMD EPYC).", "r²SCAN single point with band energies, 2 runs (18 atoms, 36 k-points): 11 s (bands at 47 k-points) and 18 s (bands at 93 k-points) on 16 vCPUs (AMD EPYC).", "r²SCAN single point with band energies (18 atoms, 36 k-points, bands at 27 k-points): 45 s on 4 vCPUs (AMD EPYC).", "r²SCAN+SOC single point with band energies (18 atoms, 36 k-points, with a search for the band edges over many further k-points): 25 s on 16 vCPUs (AMD EPYC).", "Together these used 23 vCPU-minutes."]}}